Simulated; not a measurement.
{"formula": "Ta4BP", "space_group": "P4/mcc", "property": "relaxed structure and formation energy", "method": {"name": "r²SCAN", "program": "our DFT code", "known_error": "On alloys and other crystals with few anions or none in our tests, it missed measured formation enthalpies by 0.05 eV per atom and volumes by 1.5% on average. Its competing phases and elements may have used any of our builds. Put on one zero, their energies agreed within 0.13 meV per atom in nine of ten, but about one magnetic run in fifty ended in another state."}, "notes": ["A learned potential took the relaxation's first steps, and DFT finished it. No distortion of lower symmetry was looked for, except any that an order of spins or orbitals brings, so the crystal may be unstable against one.", "The values with spin–orbit coupling rest on a further run, with no atom moved. All the others leave it out. In our tests on six compounds, our DFT code and VASP differed by 0.01 eV per atom on average in the coupling's effect on the formation energy.", "The hull is built from a list of measured and predicted phases of these elements, in the same method. Most of those were relaxed by a learned potential and then loosely by DFT, which in a few left the potential's cell as it was.", "In our tests the cohesive energies of 22 transition metals missed by 0.4 eV per atom on average, and a compound carries its elements' errors in proportion.", "The states at the Fermi level are averaged over about 0.1 eV.", "Our list of phases has no other structure of this formula, so none was compared."], "values": {"formation_energy_eV_per_atom": -0.682, "energy_above_hull_meV_per_atom": 90, "cohesive_energy_eV_per_atom": 7.58, "band_gap_eV": 0.0, "states_at_fermi_level_per_eV_per_atom": 0.34, "unenhanced_sommerfeld_coefficient_mJ_per_K2_per_mol_of_atoms": 0.79, "density_g_per_cm3": 14.64, "volume_Å3_per_atom": 14.47, "magnetic_order": "none", "formation_energy_with_spin_orbit_eV_per_atom": -0.692, "band_gap_with_spin_orbit_eV": 0.0, "states_at_fermi_level_with_spin_orbit_per_eV_per_atom": 0.3, "dimensions_of_bonding": 3, "is_polar": false, "nearest_neighbours_Å": {"Ta–B": 2.44, "P–P": 2.53}, "neighbours": {"Ta": "2 B at 2.44 Å, 2 P at 2.60 Å and 11 Ta at 2.77 to 3.29 Å", "B": "8 Ta at 2.44 Å [BTa₈ square antiprism]", "P": "2 P at 2.53 Å and 8 Ta at 2.60 Å"}, "lowest_mixture_of_other_formulas": [{"formula": "Ta5B2P", "space_group": "I4/mcm", "share_of_atoms": 0.667, "formation_energy_eV_per_atom": -0.823, "structure_is_from": "Alexandria"}, {"formula": "Ta3P", "space_group": "P4_2/nbc", "share_of_atoms": 0.333, "formation_energy_eV_per_atom": -0.669, "structure_is_from": "the Materials Project"}], "energy_above_that_mixture_meV_per_atom": 90}, "structure": {"cell": {"a": 5.856, "c": 5.063}, "sites": [["Ta", "8m", 0.1551, 0.321, 0], ["B", "2a", 0, 0, 0.25], ["P", "2c", 0.5, 0.5, 0.25]], "relaxed_in": "r²SCAN", "before_relaxation": {"source": "a calculated one from the Alexandria database", "space_group": "P4/mcc", "cell": {"a": 5.89, "c": 5.084}, "sites": [["Ta", "8m", 0.155, 0.3206, 0], ["B", "2a", 0, 0, 0.25], ["P", "2c", 0.5, 0.5, 0.25]]}}, "notes_on_the_results": {"notes": ["The formation energy is relative to bcc Ta, α-rhombohedral B and black P (measured enthalpies usually start from red P or else from white P, which lies higher).", "No lower state came from starting with parallel spins."]}, "run_times": {"relaxation_and_ground_state": ["The learned potential PET-MAD, first guess at the structure, which DFT may not use (12 atoms): 13 s on 4 vCPUs (Intel Xeon).", "Our DFT code, r²SCAN single point, 5 runs (12 atoms): from 8 s (180 k-points, light settings) to 15 s (180 k-points, spin-polarised, light settings) on 4 vCPUs, summing to 60 s.", "Our DFT code, r²SCAN relaxation, 2 runs (12 atoms): 6 s (250 k-points, 7 steps) and 9 s (490 k-points, 4 steps) on 16 vCPUs (AMD EPYC).", "Our DFT code, r²SCAN single point with band energies (12 atoms, 250 k-points, bands at 138 k-points): 7 s on 16 vCPUs (AMD EPYC).", "Our DFT code, r²SCAN single point with density of states (12 atoms, 108 k-points, 864-point k-mesh for the density of states): 18 s on 4 vCPUs (Intel Xeon).", "Our DFT code, r²SCAN+SOC single point with density of states (12 atoms, 108 k-points, 864-point k-mesh for the density of states): 14 s on 16 vCPUs (AMD EPYC).", "Together these used 16 vCPU-minutes."]}}